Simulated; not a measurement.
{"formula": "LaZrSn", "space_group": "P4/nmm", "property": "plasma frequency and Fermi velocity", "method": {"name": "r²SCAN", "program": "The DFT code and BoltzTraP2 26.3.1", "known_error": "In our tests on 28 metals, its plasma frequencies missed the measured ones by 13% in the median and were mostly too high, most of all in the magnets Fe and FeSn, at 1.7 and 2.6 times the measured."}, "notes": ["BoltzTraP2 interpolated the bands from 726 irreducible k-points. The sums over the Fermi surface are at 300 K, without spin–orbit coupling. The plasma frequency is Drude's, unscreened. All electrons are taken to have one mean free path λ, which isn't calculated. Correlations that make electrons heavier are left out.", "These are the figures of the magnetic order that is given, and can change much with that order.", "The remaining notes are on the crystal's structure and ground state.", "r²SCAN can give a metal moments that are too large, or that the real one lacks, and can choose the wrong order."], "structure": {"origin_choice": 2, "cell": {"a": 4.492, "c": 8.738}, "sites": [["La", "2c", 0.25, 0.25, 0.3508], ["Zr", "2a", 0.75, 0.25, 0], ["Sn", "2c", 0.25, 0.25, 0.7581]], "relaxed_in": "r²SCAN", "starting_structure": "a calculated one from the Alexandria database"}, "values": {"plasma_frequency_eV": 2.53, "rms_fermi_velocity_1e5_m_per_s": 3.74, "resistivity_times_mean_free_path_1e-16_ohm_m2": 31.9, "lowest_plasma_frequency_eV": 1.37, "highest_plasma_frequency_eV": 2.94, "resistivity_times_mean_free_path_along_best_axis_1e-16_ohm_m2": 24.6, "resistivity_times_mean_free_path_along_worst_axis_1e-16_ohm_m2": 79.3, "spin_polarisation_of_current_percent": -4}, "ground_state": {"method": "r²SCAN", "program": "dft", "energy_above_hull_meV_per_atom": 19, "magnetic_order": "ferromagnetic"}, "notes_on_the_results": {"notes": ["The plasma frequency is 2.94 eV in the ab plane and 1.37 along c, with a root mean square of 2.53.", "The resistivity times λ is 24.6 × 10⁻¹⁶ Ω m² in the ab plane and 79.3 along c, with a harmonic mean of 31.9.", "The mean plasma frequency is 1.75 eV for the majority spin and 1.82 eV for the minority spin, which add in squares. In these sums the two spins have 0.19 and 0.32 states per eV and atom, with root-mean-square velocities of 4.26 and 3.40 × 10⁵ m/s. With one relaxation time, the current's spin polarisation is 4%, in favour of the minority spin."]}, "run_times": {"this_property": ["r²SCAN single point with band energies, 7 runs (6 atoms, 512 k-points, spin-polarised): from 31 s (bands at 56 k-points) to 61 s (bands at 726 k-points) on 16 vCPUs (Intel Xeon), summing to 4.5 min.", "BoltzTraP2, band interpolation and Boltzmann transport, 4 runs (6 atoms): from 4 s (11 bands, 56 irreducible k-points) to 8 s (12 bands, 726 irreducible k-points) on 4 vCPUs (AMD EPYC), summing to 22 s.", "Together these used 73 vCPU-minutes."]}}